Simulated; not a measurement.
{"formula": "Cu2ZnGeS4", "space_group": "Pmn2_1", "property": "point defect", "of": {"defect": "S vacancy", "site": ["S", "4b", 0.2441, 0.8379, 0.8686]}, "method": {"name": "DD-RSH-CAM supercell at one k-point, with the atoms held where r²SCAN left them after a search in PBEsol, and corrected for its size", "program": "VASP 6.6.1, with our DFT code for the band gap and the permittivities, and pydefect 0.10.1 for the correction", "known_error": "Seven anion vacancies' levels were 0.2 eV from measured ones on average."}, "notes": ["The remaining notes are on the crystal's structure and ground state.", "A real form can lie above another if it is made at high pressure or temperature. DFT can also misrank two forms, as r²SCAN puts rutile above anatase, and hcp Co above bcc.", "r²SCAN puts Cu's and Ag's filled d levels too high, so such a compound's gap is typically 0.6 to 1.1 eV too narrow, and can close."], "caution": "Some of these results are doubtful; see the notes after them.", "values": {"host_band_gap_eV": 2.32, "stable_charges": [0], "further_charges_may_be_stable": true, "transition_levels": []}, "structure": {"cell": {"a": 7.414, "b": 6.482, "c": 6.17}, "sites": [["Cu", "4b", 0.2492, 0.17, 0], ["Zn", "2a", 0, 0.3437, 0.4924], ["Ge", "2a", 0, 0.6672, 0.9924], ["S", "2a", 0, 0.341, 0.8723], ["S", "2a", 0, 0.678, 0.3571], ["S", "4b", 0.2441, 0.8379, 0.8686]], "relaxed_in": "r²SCAN", "starting_structure": "a calculated one from the Materials Project"}, "ground_state": {"method": "r²SCAN", "program": "our DFT code", "energy_above_hull_meV_per_atom": 6, "magnetic_order": "none"}, "notes_on_the_results": {"notes": ["Charges from +2 to 0 were calculated, in a supercell of 64 atoms whose images lie 11.6 Å apart. There, at one mean-value k-point, away from Γ, VASP relaxed eight defect structures with PBEsol, and then, with r²SCAN, the best at each charge that the defect held. A relaxation stops, often at its first step in the second functional, once it is predicted to gain under 4 meV more in the first or 8 meV in the second, and that gain is counted. One that runs out of steps may have up to 50 meV left. The size correction (after Kumagai and Oba) uses a static permittivity of 9.3 to 10.2 by axis. Of three sites it is on the one that is lowest at a charge of +2, by 0.13 and 0.19 eV in PBEsol. Its other charges were started only there, and on another site its levels may differ.", "VASP then ran DD-RSH-CAM on one of the defect's structures and on the perfect cell, with the atoms held. Those are the states that were stable in r²SCAN or might become so, and the hybrid hasn't tested any other charge. The valence-band top is the perfect cell's highest level, moved by r²SCAN's step from its k-point to the true top, and the gap of 2.3 eV is DD-RSH-CAM's by our DFT code. DD-RSH-CAM's share of exact exchange falls from 100% at short range to 13% at long range, which is the inverse of the crystal's electronic permittivity, and is half way between at 0.4 Å. In our tests DD-RSH-CAM gives Cu₂O its measured gap, but makes those of CuCl, CuBr and CuI 0.5 to 0.8 eV too wide.", "The defect seems to be neutral at every Fermi level, with no level found in the gap. No positive state was found to be stable in the gap. No negative state was found to be stable in the gap.", "Counting from the valence-band top, the study from r²SCAN's energies, in HSE06's gap of 1.8 eV, has no level in the gap.", "At a charge of 0, its nearest Ge (at first 2.25 Å away) moves about 0.5 Å inwards, its 2 nearest Cu (at first 2.28 to 2.30 Å away) move about 0.5 Å outwards, and its nearest Zn (at first 2.36 Å away) moves about 0.55 Å outwards.", "No run was made at a negative charge, since the search stops where PBEsol shows no level of the defect's own for more electrons, so such a state isn't ruled out.", "The study in r²SCAN has these doubts, which the hybrid hasn't tested. A separate search, for the crystal's doping limits, found this defect lower, with a formation energy at the valence-band top of 3.29 eV at a charge of −1 and 4.98 eV at −2, though perhaps on another site. So a stable charge or a level may be missing or wrong here.", "The remaining notes are on the crystal's structure and ground state.", "The crystal lies 6 meV per atom above another structure of this formula, one from our own calculations in space group I-4."]}, "run_times": {"this_property": ["Our DFT code, r²SCAN DFPT permittivity and Born charges with their ground state (16 atoms, 96 k-points, 294-point k-mesh for the density and further k-points of its own for the field's response): 2.2 min on 16 vCPUs (AMD EPYC).", "Our DFT code, RPA@r²SCAN dielectric matrix at one q-point with its ground state (16 atoms, 2 k-points, 1,237 empty bands, 150 eV screening cutoff): 55 s on 16 vCPUs (AMD EPYC).", "Our DFT code, DD-RSH-CAM single point (16 atoms, 54 k-points): 3.2 min on 16 vCPUs (AMD EPYC).", "Our DFT code, DD-RSH-CAM's screened stand-in single point with band energies (16 atoms, 54 k-points, bands at 1 k-point): 2.9 min on 16 vCPUs (AMD EPYC).", "Our DFT code, r²SCAN single point (16 atoms, 36 k-points): 16 s on 4 vCPUs (AMD EPYC).", "Our DFT code, HSE06 single point with band energies (16 atoms, 54 k-points, bands at 1 k-point): 2.0 min on 16 vCPUs (AMD EPYC).", "Our DFT code, r²SCAN single point with band energies (16 atoms, 64 k-points, bands at 4 k-points): 22 s on 4 vCPUs (AMD EPYC).", "Our DFT code, r²SCAN DFPT Γ-point phonons, permittivity and Born charges with their ground state (16 atoms, 96 k-points, 294-point k-mesh for the density and further k-points of its own for the field's response): 3.4 min on 16 vCPUs (AMD EPYC).", "pydefect, finite-size charge corrections, 5 runs: 1 to 4 s each on 4 vCPUs (AMD EPYC), summing to 11 s.", "Its runs, timed or not, include those on the perfect crystal, and the semilocal search for the defect's structures."]}}